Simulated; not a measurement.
{"formula": "C12H16Cl2N4Ni", "space_group": "P2_1/c", "property": "band gap", "method": {"name": "HSE06, without phonons or spin–orbit coupling", "program": "dft", "known_error": "In our tests on 44 magnetic insulators of 3d metals, HSE06 missed the measured gap, mostly an edge of absorption, by 0.7 eV on average, and was usually too wide."}, "notes": ["The least direct gap is taken within one spin.", "Excitations within a partly filled d shell can absorb light far below this gap.", "Coordinates of k are in the reciprocal axes of the conventional cell.", "The remaining notes are on the crystal's structure and ground state.", "r²SCAN+rVV10 can choose the wrong magnetic order, or give one to a crystal that really has none."], "caution": "The crystal's structure or ground state is in some doubt; see the notes after the results.", "structure": {"cell": {"a": 11.371, "b": 5.626, "c": 11.797, "beta": 114.54}, "sites": [["N", "4e", 0.1425, 0.1445, 0.1604], ["N", "4e", 0.159, 0.6772, 0.497], ["H", "4e", 0.1119, 0.1926, 0.2277], ["H", "4e", 0.1367, 0.6596, 0.9546], ["H", "4e", 0.1686, 0.2954, 0.1291], ["H", "4e", 0.1865, 0.5668, 0.444], ["H", "4e", 0.3146, 0.0813, 0.3974], ["H", "4e", 0.3453, 0.0116, 0.601], ["H", "4e", 0.473, 0.7492, 0.4754], ["H", "4e", 0.4876, 0.0484, 0.8248], ["Ni", "2a", 0, 0, 0], ["C", "4e", 0.2439, 0.5273, 0.7076], ["C", "4e", 0.2519, 0.695, 0.6232], ["C", "4e", 0.3244, 0.5476, 0.8335], ["C", "4e", 0.34, 0.619, 0.1664], ["C", "4e", 0.4118, 0.7649, 0.3765], ["C", "4e", 0.4198, 0.598, 0.293], ["Cl", "4e", 0.0402, 0.1847, 0.3784]], "relaxed_in": "r²SCAN+rVV10", "starting_structure": "a measured one from the Crystallography Open Database"}, "values": {"band_gap_eV": 4.32, "gap_type": "between opposite spins", "valence_top_at": "Γ", "conduction_bottom_at": "zone-boundary point k = (0.5, 0, 0)", "least_direct_gap_eV": 4.4, "least_direct_gap_at": "Γ"}, "ground_state": {"method": "r²SCAN+rVV10", "program": "dft", "energy_above_hull_meV_per_atom": 139, "band_gap_eV": 2.57, "magnetic_order": "ferromagnetic", "kind_of_order_is_decided_in_this_method": false}, "notes_on_the_results": {"notes": ["The valence top is in the majority spin, and the conduction bottom in the other.", "The remaining notes are on the crystal's structure and ground state.", "Its volume ends 6% smaller than in the measured structure from which it began. The calculation leaves out thermal and zero-point expansion.", "The magnetic order is undecided, since the lowest states are too close to rank with confidence.", "The gap depends on the order: in r²SCAN+rVV10 and on the same k-points, another state, with opposed spins and no net moment, has a gap that is 0.07 eV wider."]}, "run_times": {"this_property": ["HSE06 single point with band energies (70 atoms, 12 k-points, bands at 6 k-points, spin-polarised): 82 s on 32 vCPUs (Intel Xeon)."]}}